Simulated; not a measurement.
{"material": "monolayer MoTe₂ on NbC(100)", "family": "contacts to monolayer semiconductors", "design": {"channel": "MoTe2", "contact": "NbC", "face": null}, "system": "monolayer MoTe₂ on NbC(100)", "channel": "MoTe₂", "contact": "NbC", "contact_structure": "rock salt", "contact_face": "(100)", "method": "One unstrained sheet on a slab of the contact, relaxed in r²SCAN+rVV10 by our DFT code, with 0.1 eV of Gaussian smearing, from a structure that the learned potential PET-MAD had chosen and relaxed. The free sheet's HSE06 band edges, with spin–orbit shifts from r²SCAN in VASP, are placed by the electrostatic potential at the sheet's innermost atoms. The values are the cells' weighted mean.", "check_against_measurements": {"summary": "Against published spectra of 18 monolayers on clean conductors (such as those of Bruix et al.), hole barriers were 0.20 eV off (root mean square, and 0.64 at worst), and the change from one channel to another 0.13 eV off, while three monolayer transistors' electron barriers (Xing et al. and Liu et al.) were 0.16 to 0.63 eV under the calculated ones. The change from one contact to another is much less sure: in those spectra it was 0.23 eV off, no better than predicting no change (0.20), and in devices, mostly of thicker flakes that were calculated as one sheet, it was 0.34 eV off against 0.42, a gain that rests on one laboratory's series, with only 5 of 14 large calculated changes measured at half their size or more. One more measured contact gave no result, as its relaxation didn't settle. A later comparison, with one spectrum each of MoSSe, WSSe, PtTe₂, phosphorene, arsenene and PbI₂ (such as that of Sakano et al.), was worse: their hole barriers were 0.38 eV off (0.73 for phosphorene), and a change of channel 0.41 eV, against 0.73 for predicting none. Beyond those, only the dichalcogenides of Mo and W, PtSe₂, InSe and GaSe were compared. The other properties, the metallic compounds and most of the other contacts weren't.", "properties": {"electron barrier": {"bar": "missed, with an error of 0.23 eV in a change of contact in spectra, against 0.20 for predicting no change, though it met the bar in devices and, over all the spectra, for a change of channel", "least_change_taken_as_resolved": "0.45 eV"}, "hole barrier": {"bar": "missed, with an error of 0.23 eV in a change of contact in spectra, against 0.20 for predicting no change, though it met the bar in devices and, over all the spectra, for a change of channel", "least_change_taken_as_resolved": "0.45 eV"}}, "failed": {"a barrier's change between two contacts, against spectra": "an error in a change of 0.23 eV, against a bar of 0.40 and 0.20 for predicting no change, though it beat that against devices"}}, "limits": "This is an ideal, clean and static contact to an undoped sheet, unlike a metal that is evaporated straight onto one. The free sheet's edges are moved rigidly, which leaves out the contact's screening of the gap and the mixing of their states. Barriers read from transistors can be far lower. Only pure Fe, Co and Ni have spin, and no charge density wave is looked for, though a contact's free top layer can relax into one. The sheet can shift one thin slab's work function by up to about 0.3 eV.", "caution": "Some of these results are doubtful; see the notes after them.", "definitions": "The electron barrier is the sheet's conduction edge less the Fermi level, and the hole barrier the Fermi level less its valence edge. The spacing is between the two facing planes of atoms. The work of separation parts the two without letting either relax.", "free_sheet": {"structure": "2H", "lattice_A": [3.539, 3.539], "ionisation_energy_eV": 5.079, "electron_affinity_eV": 3.703}, "values": {"electron_barrier_eV": 0.249, "hole_barrier_eV": 1.127, "work_function_of_slab_underside_eV": 3.684, "vacuum_level_change_on_adding_sheet_eV": 0.244, "rigid_work_of_separation_J_per_m2": 0.797, "spacing_between_outer_planes_A": 3.065}, "cells": [{"contact_thickness": "4 planes", "contact_strains": [-0.0214, -0.0314], "area_A2": 75.92, "weight": 0.5, "values": {"electron_barrier_eV": 0.251, "hole_barrier_eV": 1.125, "work_function_of_slab_underside_eV": 3.667, "vacuum_level_change_on_adding_sheet_eV": 0.267, "rigid_work_of_separation_J_per_m2": 0.781, "spacing_between_outer_planes_A": 3.087}, "largest_force_eV_per_A": 0.012, "structure_from_learned_potential": {"cell_A": [[-0.0, 6.129, 0.0], [-12.386, -3.065, 0.0], [0.0, 0.0, 27.81]], "symbols": ["Mo", "Te", "Te", "Mo", "Te", "Te", "Mo", "Te", "Te", "Mo", "Te", "Te", "Mo", "Te", "Te", "Mo", "Te", "Te", "Mo", "Te", "Te", "Nb", "Nb", "Nb", "Nb", "Nb", "Nb", "Nb", "Nb", "C", "C", "C", "C", "C", "C", "C", "C", "Nb", "Nb", "Nb", "Nb", "Nb", "Nb", "Nb", "Nb", "C", "C", "C", "C", "C", "C", "C", "C", "Nb", "Nb", "Nb", "Nb", "Nb", "Nb", "Nb", "Nb", "C", "C", "C", "C", "C", "C", "C", "C", "Nb", "Nb", "Nb", "Nb", "Nb", "Nb", "Nb", "Nb", "C", "C", "C", "C", "C", "C", "C", "C"], "positions_A": [[-11.032, 4.101, 19.006], [-11.038, 6.154, 20.792], [-11.043, 6.147, 17.216], [-7.504, 4.101, 19.004], [-7.493, 6.154, 20.791], [-7.488, 6.147, 17.213], [-9.267, 7.187, 19.006], [-9.266, 9.216, 20.81], [-9.268, 9.217, 17.182], [-3.972, 4.11, 19.002], [-3.952, 6.154, 20.796], [-3.939, 6.151, 17.199], [-5.718, 7.184, 19.003], [-5.731, 9.217, 20.804], [-5.745, 9.218, 17.186], [-0.43, 4.119, 19.005], [-0.416, 6.152, 20.806], [-0.404, 6.153, 17.187], [-2.177, 7.175, 19.003], [-2.194, 9.218, 20.796], [-2.206, 9.215, 17.201], [-0.006, 0.001, 13.774], [-3.108, 0.0, 13.762], [-6.201, -0.0, 13.75], [-9.291, -0.0, 13.747], [0.006, 3.064, 13.75], [-3.087, 3.064, 13.761], [-6.187, 3.065, 13.773], [-9.289, 3.066, 13.775], [-10.84, -1.533, 13.98], [-1.551, 1.531, 13.977], [-4.648, 1.532, 13.975], [-7.743, 1.532, 13.976], [-10.839, 1.532, 13.977], [-1.549, 4.597, 13.975], [-4.646, 4.597, 13.976], [-7.743, -1.532, 13.98], [-10.838, 1.532, 11.585], [-1.548, 4.597, 11.585], [-4.645, 4.597, 11.585], [-7.741, -1.532, 11.585], [-10.838, -1.532, 11.585], [-1.548, 1.532, 11.585], [-4.645, 1.532, 11.585], [-7.741, 1.532, 11.585], [-9.289, 3.065, 11.659], [0.0, 0.0, 11.659], [-3.096, 0.0, 11.659], [-6.193, 0.0, 11.659], [-9.289, 0.0, 11.659], [0.0, 3.065, 11.659], [-3.096, 3.065, 11.659], [-6.193, 3.065, 11.659], [-9.289, 0.0, 9.426], [0.0, 3.065, 9.426], [-3.096, 3.065, 9.426], [-6.193, 3.065, 9.426], [-9.289, 3.065, 9.426], [0.0, 0.0, 9.426], [-3.096, 0.0, 9.426], [-6.193, 0.0, 9.426], [-7.741, 1.532, 9.321], [-10.838, 1.532, 9.321], [-1.548, 4.597, 9.321], [-4.645, 4.597, 9.321], [-7.741, -1.532, 9.321], [-10.838, -1.532, 9.321], [-1.548, 1.532, 9.321], [-4.645, 1.532, 9.321], [-7.741, -1.532, 7.236], [-10.838, -1.532, 7.236], [-1.548, 1.532, 7.236], [-4.645, 1.532, 7.236], [-7.741, 1.532, 7.236], [-10.838, 1.532, 7.236], [-1.548, 4.597, 7.236], [-4.645, 4.597, 7.236], [-6.193, 0.0, 7.0], [-9.289, 0.0, 7.0], [0.0, 3.065, 7.0], [-3.096, 3.065, 7.0], [-6.193, 3.065, 7.0], [-9.289, 3.065, 7.0], [0.0, 0.0, 7.0], [-3.096, 0.0, 7.0]]}, "structure_after_dft": {"cell_A": [[-0.0, 6.129, 0.0], [-12.386, -3.065, 0.0], [0.0, 0.0, 27.81]], "symbols": ["Mo", "Te", "Te", "Mo", "Te", "Te", "Mo", "Te", "Te", "Mo", "Te", "Te", "Mo", "Te", "Te", "Mo", "Te", "Te", "Mo", "Te", "Te", "Nb", "Nb", "Nb", "Nb", "Nb", "Nb", "Nb", "Nb", "C", "C", "C", "C", "C", "C", "C", "C", "Nb", "Nb", "Nb", "Nb", "Nb", "Nb", "Nb", "Nb", "C", "C", "C", "C", "C", "C", "C", "C", "Nb", "Nb", "Nb", "Nb", "Nb", "Nb", "Nb", "Nb", "C", "C", "C", "C", "C", "C", "C", "C", "Nb", "Nb", "Nb", "Nb", "Nb", "Nb", "Nb", "Nb", "C", "C", "C", "C", "C", "C", "C", "C"], "positions_A": [[-11.026, 4.119, 18.783], [-11.04, 6.178, 20.566], [-11.055, 6.163, 17.005], [-7.504, 4.12, 18.783], [-7.488, 6.178, 20.567], [-7.469, 6.164, 17.004], [-9.263, 7.208, 18.78], [-9.265, 9.234, 20.588], [-9.266, 9.239, 16.984], [-3.98, 4.13, 18.782], [-3.943, 6.175, 20.577], [-3.911, 6.168, 16.996], [-5.703, 7.204, 18.781], [-5.735, 9.237, 20.585], [-5.758, 9.237, 16.988], [-0.439, 4.14, 18.781], [-0.408, 6.171, 20.586], [-0.388, 6.173, 16.987], [-2.164, 7.194, 18.783], [-2.2, 9.24, 20.576], [-2.232, 9.232, 16.997], [-0.011, 0.001, 13.862], [-3.116, -0.001, 13.848], [-6.209, -0.002, 13.827], [-9.29, -0.001, 13.814], [0.015, 3.063, 13.824], [-3.076, 3.064, 13.846], [-6.18, 3.066, 13.861], [-9.288, 3.067, 13.865], [-10.837, -1.536, 13.972], [-1.548, 1.53, 13.972], [-4.647, 1.532, 13.971], [-7.743, 1.534, 13.969], [-10.836, 1.534, 13.97], [-1.545, 4.597, 13.972], [-4.644, 4.595, 13.974], [-7.742, -1.536, 13.972], [-10.838, 1.532, 11.647], [-1.548, 4.597, 11.647], [-4.645, 4.597, 11.647], [-7.741, -1.532, 11.647], [-10.838, -1.532, 11.647], [-1.548, 1.532, 11.647], [-4.645, 1.532, 11.647], [-7.741, 1.532, 11.647], [-9.289, 3.065, 11.75], [0.0, 0.0, 11.75], [-3.096, 0.0, 11.75], [-6.193, 0.0, 11.75], [-9.289, 0.0, 11.75], [0.0, 3.065, 11.75], [-3.096, 3.065, 11.75], [-6.193, 3.065, 11.75], [-9.289, 0.0, 9.526], [0.0, 3.065, 9.526], [-3.096, 3.065, 9.526], [-6.193, 3.065, 9.526], [-9.289, 3.065, 9.526], [0.0, 0.0, 9.526], [-3.096, 0.0, 9.526], [-6.193, 0.0, 9.526], [-7.741, 1.532, 9.371], [-10.838, 1.532, 9.371], [-1.548, 4.597, 9.371], [-4.645, 4.597, 9.371], [-7.741, -1.532, 9.371], [-10.838, -1.532, 9.371], [-1.548, 1.532, 9.371], [-4.645, 1.532, 9.371], [-7.741, -1.532, 7.315], [-10.838, -1.532, 7.315], [-1.548, 1.532, 7.315], [-4.645, 1.532, 7.315], [-7.741, 1.532, 7.315], [-10.838, 1.532, 7.315], [-1.548, 4.597, 7.315], [-4.645, 4.597, 7.315], [-6.193, 0.0, 7.122], [-9.289, 0.0, 7.122], [0.0, 3.065, 7.122], [-3.096, 3.065, 7.122], [-6.193, 3.065, 7.122], [-9.289, 3.065, 7.122], [0.0, 0.0, 7.122], [-3.096, 0.0, 7.122]]}}, {"contact_thickness": "5 planes", "contact_strains": [-0.0214, -0.0314], "area_A2": 75.92, "weight": 0.5, "values": {"electron_barrier_eV": 0.246, "hole_barrier_eV": 1.13, "work_function_of_slab_underside_eV": 3.702, "vacuum_level_change_on_adding_sheet_eV": 0.222, "rigid_work_of_separation_J_per_m2": 0.813, "spacing_between_outer_planes_A": 3.042}, "largest_force_eV_per_A": 0.014, "structure_from_learned_potential": {"cell_A": [[-0.0, 6.129, 0.0], [-12.386, -3.065, 0.0], [0.0, 0.0, 30.073]], "symbols": ["Mo", "Te", "Te", "Mo", "Te", "Te", "Mo", "Te", "Te", "Mo", "Te", "Te", "Mo", "Te", "Te", "Mo", "Te", "Te", "Mo", "Te", "Te", "Nb", "Nb", "Nb", "Nb", "Nb", "Nb", "Nb", "Nb", "C", "C", "C", "C", "C", "C", "C", "C", "Nb", "Nb", "Nb", "Nb", "Nb", "Nb", "Nb", "Nb", "C", "C", "C", "C", "C", "C", "C", "C", "Nb", "Nb", "Nb", "Nb", "Nb", "Nb", "Nb", "Nb", "C", "C", "C", "C", "C", "C", "C", "C", "Nb", "Nb", "Nb", "Nb", "Nb", "Nb", "Nb", "Nb", "C", "C", "C", "C", "C", "C", "C", "C", "Nb", "Nb", "Nb", "Nb", "Nb", "Nb", "Nb", "Nb", "C", "C", "C", "C", "C", "C", "C", "C"], "positions_A": [[-10.641, 4.1, 21.266], [-10.631, 6.154, 23.052], [-10.627, 6.146, 19.479], [-7.11, 4.108, 21.262], [-7.089, 6.154, 23.055], [-7.076, 6.15, 19.462], [-8.856, 7.185, 21.264], [-8.868, 9.217, 23.067], [-8.884, 9.217, 19.447], [-3.57, 4.119, 21.265], [-3.554, 6.152, 23.066], [-3.539, 6.153, 19.449], [-5.314, 7.175, 21.262], [-5.333, 9.218, 23.056], [-5.347, 9.215, 19.46], [-0.02, 4.123, 21.268], [-0.018, 6.152, 23.073], [-0.019, 6.152, 19.445], [-1.783, 7.165, 21.266], [-1.792, 9.219, 23.053], [-1.797, 9.211, 19.479], [-0.002, -0.0, 16.048], [-3.105, -0.001, 16.046], [-6.206, -0.002, 16.033], [-9.298, -0.002, 16.019], [-0.002, 3.063, 16.016], [-3.091, 3.063, 16.02], [-6.183, 3.064, 16.034], [-9.284, 3.064, 16.046], [-10.84, -1.534, 16.248], [-1.551, 1.53, 16.249], [-4.648, 1.53, 16.245], [-7.745, 1.531, 16.245], [-10.84, 1.531, 16.247], [-1.551, 4.596, 16.248], [-4.646, 4.596, 16.245], [-7.743, -1.534, 16.245], [-10.838, 1.532, 13.892], [-1.548, 4.597, 13.892], [-4.645, 4.597, 13.892], [-7.741, -1.532, 13.892], [-10.838, -1.532, 13.892], [-1.548, 1.532, 13.892], [-4.645, 1.532, 13.892], [-7.741, 1.532, 13.892], [-9.289, 3.065, 13.895], [0.0, 0.0, 13.895], [-3.096, 0.0, 13.895], [-6.193, 0.0, 13.895], [-9.289, 0.0, 13.895], [0.0, 3.065, 13.895], [-3.096, 3.065, 13.895], [-6.193, 3.065, 13.895], [-9.289, 0.0, 11.6], [0.0, 3.065, 11.6], [-3.096, 3.065, 11.6], [-6.193, 3.065, 11.6], [-9.289, 3.065, 11.6], [0.0, 0.0, 11.6], [-3.096, 0.0, 11.6], [-6.193, 0.0, 11.6], [-7.741, 1.532, 11.646], [-10.838, 1.532, 11.646], [-1.548, 4.597, 11.646], [-4.645, 4.597, 11.646], [-7.741, -1.532, 11.646], [-10.838, -1.532, 11.646], [-1.548, 1.532, 11.646], [-4.645, 1.532, 11.646], [-7.741, -1.532, 9.409], [-10.838, -1.532, 9.409], [-1.548, 1.532, 9.409], [-4.645, 1.532, 9.409], [-7.741, 1.532, 9.409], [-10.838, 1.532, 9.409], [-1.548, 4.597, 9.409], [-4.645, 4.597, 9.409], [-6.193, 0.0, 9.334], [-9.289, 0.0, 9.334], [0.0, 3.065, 9.334], [-3.096, 3.065, 9.334], [-6.193, 3.065, 9.334], [-9.289, 3.065, 9.334], [0.0, 0.0, 9.334], [-3.096, 0.0, 9.334], [-6.193, 3.065, 7.241], [-9.289, 3.065, 7.241], [0.0, 0.0, 7.241], [-3.096, 0.0, 7.241], [-6.193, 0.0, 7.241], [-9.289, 0.0, 7.241], [0.0, 3.065, 7.241], [-3.096, 3.065, 7.241], [-4.645, 4.597, 7.0], [-7.741, -1.532, 7.0], [-10.838, -1.532, 7.0], [-1.548, 1.532, 7.0], [-4.645, 1.532, 7.0], [-7.741, 1.532, 7.0], [-10.838, 1.532, 7.0], [-1.548, 4.597, 7.0]]}, "structure_after_dft": {"cell_A": [[-0.0, 6.129, 0.0], [-12.386, -3.065, 0.0], [0.0, 0.0, 30.073]], "symbols": ["Mo", "Te", "Te", "Mo", "Te", "Te", "Mo", "Te", "Te", "Mo", "Te", "Te", "Mo", "Te", "Te", "Mo", "Te", "Te", "Mo", "Te", "Te", "Nb", "Nb", "Nb", "Nb", "Nb", "Nb", "Nb", "Nb", "C", "C", "C", "C", "C", "C", "C", "C", "Nb", "Nb", "Nb", "Nb", "Nb", "Nb", "Nb", "Nb", "C", "C", "C", "C", "C", "C", "C", "C", "Nb", "Nb", "Nb", "Nb", "Nb", "Nb", "Nb", "Nb", "C", "C", "C", "C", "C", "C", "C", "C", "Nb", "Nb", "Nb", "Nb", "Nb", "Nb", "Nb", "Nb", "C", "C", "C", "C", "C", "C", "C", "C", "Nb", "Nb", "Nb", "Nb", "Nb", "Nb", "Nb", "Nb", "C", "C", "C", "C", "C", "C", "C", "C"], "positions_A": [[-10.642, 4.096, 21.015], [-10.627, 6.165, 22.789], [-10.607, 6.148, 19.241], [-7.122, 4.114, 21.013], [-7.08, 6.163, 22.803], [-7.042, 6.155, 19.23], [-8.838, 7.198, 21.008], [-8.872, 9.222, 22.819], [-8.897, 9.225, 19.215], [-3.583, 4.132, 21.009], [-3.546, 6.157, 22.818], [-3.52, 6.16, 19.216], [-5.296, 7.181, 21.013], [-5.339, 9.227, 22.805], [-5.377, 9.22, 19.228], [-0.018, 4.139, 21.005], [-0.016, 6.153, 22.823], [-0.015, 6.162, 19.21], [-1.775, 7.162, 21.015], [-1.793, 9.229, 22.789], [-1.816, 9.213, 19.241], [-0.001, 0.002, 16.138], [-3.115, 0.001, 16.134], [-6.223, -0.0, 16.118], [-9.312, -0.001, 16.091], [0.001, 3.063, 16.078], [-3.073, 3.063, 16.093], [-6.163, 3.064, 16.12], [-9.272, 3.065, 16.134], [-10.839, -1.535, 16.252], [-1.547, 1.53, 16.253], [-4.645, 1.53, 16.256], [-7.744, 1.531, 16.255], [-10.84, 1.532, 16.252], [-1.546, 4.597, 16.252], [-4.642, 4.596, 16.255], [-7.741, -1.534, 16.255], [-10.838, 1.532, 13.962], [-1.548, 4.597, 13.962], [-4.645, 4.597, 13.962], [-7.741, -1.532, 13.962], [-10.838, -1.532, 13.962], [-1.548, 1.532, 13.962], [-4.645, 1.532, 13.962], [-7.741, 1.532, 13.962], [-9.289, 3.065, 13.954], [0.0, 0.0, 13.954], [-3.096, 0.0, 13.954], [-6.193, 0.0, 13.954], [-9.289, 0.0, 13.954], [0.0, 3.065, 13.954], [-3.096, 3.065, 13.954], [-6.193, 3.065, 13.954], [-9.289, 0.0, 11.692], [0.0, 3.065, 11.692], [-3.096, 3.065, 11.692], [-6.193, 3.065, 11.692], [-9.289, 3.065, 11.692], [0.0, 0.0, 11.692], [-3.096, 0.0, 11.692], [-6.193, 0.0, 11.692], [-7.741, 1.532, 11.697], [-10.838, 1.532, 11.697], [-1.548, 4.597, 11.697], [-4.645, 4.597, 11.697], [-7.741, -1.532, 11.697], [-10.838, -1.532, 11.697], [-1.548, 1.532, 11.697], [-4.645, 1.532, 11.697], [-7.741, -1.532, 9.454], [-10.838, -1.532, 9.454], [-1.548, 1.532, 9.454], [-4.645, 1.532, 9.454], [-7.741, 1.532, 9.454], [-10.838, 1.532, 9.454], [-1.548, 4.597, 9.454], [-4.645, 4.597, 9.454], [-6.193, 0.0, 9.42], [-9.289, 0.0, 9.42], [0.0, 3.065, 9.42], [-3.096, 3.065, 9.42], [-6.193, 3.065, 9.42], [-9.289, 3.065, 9.42], [0.0, 0.0, 9.42], [-3.096, 0.0, 9.42], [-6.193, 3.065, 7.306], [-9.289, 3.065, 7.306], [0.0, 0.0, 7.306], [-3.096, 0.0, 7.306], [-6.193, 0.0, 7.306], [-9.289, 0.0, 7.306], [0.0, 3.065, 7.306], [-3.096, 3.065, 7.306], [-4.645, 4.597, 7.104], [-7.741, -1.532, 7.104], [-10.838, -1.532, 7.104], [-1.548, 1.532, 7.104], [-4.645, 1.532, 7.104], [-7.741, 1.532, 7.104], [-10.838, 1.532, 7.104], [-1.548, 4.597, 7.104]]}}], "notes_on_the_results": {"notes": ["in the slab's own method the sheet's conduction edge lies at +0.05 eV from the Fermi level, so with 0.1 eV of smearing electrons enter that band and hold the Fermi level there; the electron barrier uses HSE06's edge with its spin–orbit shift, which lies at +0.20 eV from that one", "some of the sheet's atoms lie about a bond's length from the contact's, so mixed states may lie in its gap"]}, "run_times": ["starting structure from the learned potential PET-MAD, 2 runs (85 to 101 atoms): 36 to 71 s each on 16 vCPUs (AMD EPYC).", "r²SCAN+rVV10 relaxation in our DFT code (85 atoms): 507 s on 16 vCPUs (AMD EPYC).", "r²SCAN+rVV10 single point in our DFT code, 2 runs (85 to 101 atoms): 95 to 150 s each on 60 vCPUs (AMD EPYC, Intel Xeon).", "r²SCAN+rVV10 single points on the whole and its two parts in our DFT code (85 atoms): 283 s on 16 vCPUs (Intel Xeon).", "r²SCAN+rVV10 relaxation in our DFT code (101 atoms): 367 s on 60 vCPUs (AMD EPYC).", "r²SCAN+rVV10 single points on the whole and its two parts in our DFT code (101 atoms): 115 s on 60 vCPUs (AMD EPYC)."]}